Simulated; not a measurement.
{"formula": "(C4H6O2N2)(C2H2O4)·2H2O", "space_group": "P-1", "property": "band gap under pressure", "method": {"name": "r²SCAN+rVV10, from cells of slightly less and more volume with the shape and atoms relaxed, at 0 K", "program": "dft", "known_error": "In our tests of r²SCAN on nine mostly stiff crystals without moments, the gap's dE/d ln V was on average 1.0 eV from the measured one and its dE/dP 7 meV per GPa, though a soft crystal's error per GPa can be many times that."}, "notes": ["Its molecules, chains or layers are only weakly bound to one another, so the modulus, and any slope per GPa, is rough.", "The remaining notes are on the crystal's structure and ground state.", "In a crystal of molecules, the gap in r²SCAN+rVV10 was typically 35 to 45% narrower than by G₀W₀ in our tests."], "caution": "Some of these results are doubtful; see the notes after them.", "values": {"gap_slope_with_pressure_meV_per_GPa": 33.6, "gap_slope_with_log_volume_eV": -0.57, "least_direct_gap_slope_with_log_volume_eV": -0.32, "hydrostatic_bulk_modulus_GPa": 16.9}, "structure": {"cell": {"a": 6.094, "b": 6.064, "c": 7.18, "alpha": 84.91, "beta": 82.35, "gamma": 65.17}, "sites": [["C", "2i", 0.1015, 0.2847, 0.1217], ["C", "2i", 0.1563, 0.6136, 0.9234], ["C", "2i", 0.3982, 0.5999, 0.4486], ["H", "2i", 0.0645, 0.6852, 0.3897], ["H", "2i", 0.099, 0.2802, 0.2745], ["H", "2i", 0.1908, -0.0021, 0.7445], ["H", "2i", 0.1879, 0.0957, 0.0788], ["H", "2i", 0.2944, 0.1893, 0.6563], ["H", "2i", 0.4146, 0.3608, 0.067], ["O", "2i", 0.1454, 0.1693, 0.7043], ["O", "2i", 0.2081, 0.5525, 0.4578], ["O", "2i", 0.288, 0.7194, 0.854], ["O", "2i", 0.4206, 0.7776, 0.3707], ["N", "2i", 0.2397, 0.417, 0.0338]], "relaxed_in": "r²SCAN+rVV10", "starting_structure": "a measured one from the Crystallography Open Database"}, "ground_state": {"method": "r²SCAN+rVV10", "program": "dft", "energy_above_hull_meV_per_atom": 120, "band_gap_eV": 4.06, "magnetic_order": "none"}, "notes_on_the_results": {"notes": ["With 2% less and more volume (steps of 0.02 in ln V), and the shape and atoms relaxed, the pressure changes by +0.37 and −0.31 GPa, which is a bulk modulus of 16.9 GPa. Each 1% of volume changes a by 0.09%, b by 0.44% and c by 0.37%, and the angles too.", "The r²SCAN+rVV10 gap changes by +12 meV when squeezed and by −11 meV when stretched, so dE/d ln V is −0.57 eV and dE/dP is 33.6 meV per GPa.", "The least direct gap changes by +6 meV when squeezed and by −6 meV when stretched, so its dE/d ln V is −0.32 eV and its dE/dP is 19.0 meV per GPa.", "A slope of under 1 eV in the volume is within the method's error, so even its sign is unsure.", "The remaining notes are on the crystal's structure and ground state.", "Its volume ends 5% smaller than in the measured structure from which it began. The calculation leaves out thermal and zero-point expansion.", "Another structure of this formula, a measured one (COD 2102809) in space group P2_1/c, made of separate C₆H₁₂O₈N₂ molecules, lies 11 meV per atom below the crystal."]}, "run_times": {"this_property": ["r²SCAN+rVV10 relaxation in a fixed cell, 11 runs (28 atoms, 180 k-points): from 16 s (1 step) to 51 s (10 steps) on 16 vCPUs (Intel Xeon), summing to 7.0 min.", "r²SCAN+rVV10 single point with band energies, 3 runs (28 atoms, 48 k-points, bands at 64 k-points): 9 s each on 16 vCPUs (Intel Xeon), summing to 27 s.", "Together these used 2.0 vCPU-hours."]}}